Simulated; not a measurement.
{"formula": "FeTa2S5", "space_group": "Cmcm", "property": "magnetic moments under pressure", "method": {"name": "r²SCAN+rVV10, from cells of slightly less and more volume with the shape and atoms relaxed, at 0 K", "program": "dft", "known_error": "In our tests of r²SCAN on three strongly magnetic metals, the net moment's fall with pressure was within 12% of the measured one in two of them, but three times too small in YFe₂, and in 29 crystals whose d ln m/d ln V was 1 or more, another meta-GGA found no magnetic order in half, and typically differed by a factor of two in the rest."}, "notes": ["Its molecules, chains or layers are only weakly bound to one another, so the modulus, and any slope per GPa, is rough.", "The values leave out spin–orbit coupling.", "The remaining notes are on the crystal's structure and ground state.", "r²SCAN+rVV10 can give a metal moments that are too large, or that the real one lacks, and can choose the wrong order."], "caution": "The crystal's structure or ground state is in some doubt; see the notes after the results.", "values": {"log_moment_slope_with_log_volume": 0.61, "hydrostatic_bulk_modulus_GPa": 30.2}, "structure": {"cell": {"a": 3.374, "b": 12.4, "c": 15.11}, "sites": [["Fe", "4c", 0, 0.1869, 0.25], ["Ta", "8f", 0, 0.281, 0.6055], ["S", "4c", 0, 0.8106, 0.25], ["S", "8f", 0, 0.0802, 0.1328], ["S", "8f", 0, 0.3506, 0.0517]], "relaxed_in": "r²SCAN+rVV10", "starting_structure": "a guess, made by putting other elements into another crystal's structure, and relaxing or resizing it with learned potentials"}, "ground_state": {"method": "r²SCAN+rVV10", "program": "dft", "energy_above_hull_meV_per_atom": 60, "magnetic_order": "antiferromagnetic"}, "notes_on_the_results": {"notes": ["With 2% less and more volume (steps of 0.02 in ln V), and the shape and atoms relaxed, in the same magnetic order, the pressure changes by +0.68 and −0.53 GPa, which is a bulk modulus of 30.2 GPa. Each 1% of volume changes a by 0.15%, b by 0.76% and c by 0.09%.", "The integral of the spin density's size, which is 0.33 μB per atom, changes by −1.22% when squeezed and by +1.22% when stretched, so d ln m/d ln V is 0.61.", "The remaining notes are on the crystal's structure and ground state.", "The ground state's bands, in r²SCAN+rVV10, touch or overlap only slightly, and that functional can close a real gap."]}, "run_times": {"this_property": ["r²SCAN+rVV10 relaxation in a fixed cell, 7 runs (32 atoms, 168 k-points, spin-polarised): from 88 s (2 steps) to 3.7 min (5 steps) on 16 vCPUs, summing to 17 min."]}}